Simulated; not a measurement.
{"formula": "Cd3PCl3", "space_group": "Pnma", "property": "spin–orbit splittings at the band edges", "method": {"name": "r²SCAN with spin–orbit coupling", "program": "dft", "known_error": "In our tests on 11 semiconductors with no atom heavier than tellurium, r²SCAN's split-off energies were typically 5% under the measured ones (in Carrier and Wei, arXiv:cond-mat/0403409), while its gaps are usually too narrow, and its spin splittings have had only one test against measurement (Sakano et al., arXiv:1205.3005)."}, "notes": ["The bands, and so the gap, were made self-consistent with spin–orbit coupling, with no atom moved.", "The crystal has an inversion, which with time reversal keeps every level twofold, so no band's spins are split.", "Coordinates of k are in the reciprocal axes of the conventional cell.", "The remaining notes are on the crystal's structure and ground state.", "The gap in r²SCAN+rVV10 is typically 20 to 30% too narrow, by our tests."], "values": {"r²SCAN_gap_without_the_coupling_eV": 2.31, "r²SCAN_gap_with_the_coupling_eV": 2.31, "valence_top_at": "near k = (0, 0.21, 0)", "conduction_bottom_at": "Γ", "valence_spin_splitting_meV": 0, "valence_spin_splitting_coefficient_α_eV_Å": 0, "conduction_spin_splitting_meV": 0, "conduction_spin_splitting_coefficient_α_eV_Å": 0}, "measured": ["Measured on Cd3PCl3 (phase not stated): optical gap 2.7 eV (UV-visible absorption)."], "structure": {"cell": {"a": 13.053, "b": 7.916, "c": 6.973}, "sites": [["Cd", "4a", 0, 0, 0], ["Cd", "4c", 0.0863, 0.25, 0.4913], ["Cd", "4c", 0.2533, 0.25, -0.002], ["P", "4c", 0.0801, 0.25, 0.1422], ["Cl", "4c", 0.4173, 0.25, 0.8046], ["Cl", "8d", 0.1704, 0.0195, 0.6975]], "relaxed_in": "r²SCAN+rVV10", "starting_structure": "a calculated one from the Materials Cloud three-dimensional crystals database, as copied in the data set Massive Atomic Diversity"}, "ground_state": {"method": "r²SCAN+rVV10", "program": "dft", "energy_above_hull_meV_per_atom": 6, "magnetic_order": "none"}, "notes_on_the_results": {"notes": ["Without the coupling, neither edge is a threefold level that lies clear of the other bands, so no split-off energy is given."]}, "run_times": {"this_property": ["r²SCAN single point (28 atoms, 18 k-points): 28 s on 4 vCPUs (Intel Xeon).", "r²SCAN single point (28 atoms, 72 k-points): 14 s on 16 vCPUs (AMD EPYC).", "r²SCAN single point with band energies, 3 runs (28 atoms, 18 k-points): from 10 s (bands at 12 k-points) to 15 s (bands at 36 k-points) on 16 vCPUs (AMD EPYC), summing to 37 s.", "r²SCAN+SOC single point with band energies (28 atoms, 18 k-points, with a search for the band edges over many further k-points): 90 s on 16 vCPUs (Intel Xeon).", "Together these used 39 vCPU-minutes."]}}